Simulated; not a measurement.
{"formula": "Cd4ZnO5", "space_group": "I4", "property": "Seebeck coefficient against doping and temperature", "of": {"carriers": "electrons"}, "method": {"name": "Boltzmann equation at a constant relaxation time, on r²SCAN's bands with spin–orbit coupling", "program": "The DFT code and BoltzTraP2 26.3.1", "known_error": "In our tests on 18 doped crystals with gaps under 1 eV in r²SCAN, it missed 76 measured coefficients by 24 μV/K in the median, and nine in ten by under 100."}, "notes": ["BoltzTraP2 interpolated the bands from 539 k-points that symmetry leaves distinct, and misses further points near the edges by about 2 meV.", "The undoped values hang on the gap, and the coefficient above all on the assumption that electrons and holes have the same relaxation time.", "Each mass is that of one parabolic band with as many electrons and the same conductivity or Seebeck coefficient. Those are of the electrons alone, and count the undoped crystal's own among them.", "The values without an axis are for grains of all orientations side by side.", "While one sign of carrier conducts, the coefficient depends on how the relaxation time changes with energy, and not on its length. The second set of values has scattering in proportion to the density of states, which in doped crystals missed measurements by more, nearly always falling short, and sometimes had the wrong sign.", "Doping only moves the Fermi level in the static crystal's bands, which is crude at 10²¹ per cm³. Phonon drag and polarons are left out, and whether the crystal can be so doped or so heated isn't calculated.", "The remaining notes are on the crystal's structure and ground state.", "The gap of an oxide of Zn, Cd, In or tetravalent Sn in r²SCAN is often half the real one."], "caution": "Some of these results are doubtful; see the notes after them.", "values": {"net_doping_per_cm3": [1e+18, 1e+19, 1e+20, 1e+21], "seebeck_coefficient_microvolt_per_K": {"300 K": [-233, -94, -25, null], "600 K": [-98, -122, -50, null], "900 K": [-66, -81, -72, null]}, "seebeck_coefficient_with_scattering_by_density_of_states_microvolt_per_K": {"300 K": [-198, -61, -10, null], "600 K": [-134, -100, -21, null], "900 K": [-99, -90, -34, null]}, "seebeck_coefficient_by_axis_microvolt_per_K": {"a": {"300 K": [-229, -94, -25, null], "600 K": [-94, -121, -50, null], "900 K": [-69, -83, -72, null]}, "c": {"300 K": [-240, -94, -25, null], "600 K": [-104, -124, -49, null], "900 K": [-62, -78, -72, null]}}, "conductivity_over_relaxation_time_1e18_per_ohm_m_s": {"300 K": [0.2, 1.7, 13, null], "600 K": [1.4, 2.1, 13, null], "900 K": [3.9, 4.3, 13, null]}, "conductivity_over_relaxation_time_by_axis_1e18_per_ohm_m_s": {"a": {"300 K": [0.2, 1.7, 13, null], "600 K": [1.4, 2.1, 13, null], "900 K": [3.9, 4.4, 13, null]}, "c": {"300 K": [0.2, 1.7, 13, null], "600 K": [1.3, 2.1, 13, null], "900 K": [3.9, 4.3, 13, null]}}, "undoped_seebeck_coefficient_microvolt_per_K": {"300 K": -198, "600 K": -90, "900 K": -64}, "undoped_seebeck_coefficient_with_scattering_by_density_of_states_microvolt_per_K": {"300 K": -288, "600 K": -138, "900 K": -100}, "undoped_seebeck_coefficient_by_axis_microvolt_per_K": {"a": {"300 K": -168, "600 K": -87, "900 K": -67}, "c": {"300 K": -263, "600 K": -98, "900 K": -60}}, "undoped_conductivity_over_relaxation_time_1e18_per_ohm_m_s": {"300 K": 0.072, "600 K": 1.3, "900 K": 3.9}, "undoped_conductivity_over_relaxation_time_by_axis_1e18_per_ohm_m_s": {"a": {"300 K": 0.074, "600 K": 1.3, "900 K": 3.9}, "c": {"300 K": 0.067, "600 K": 1.3, "900 K": 3.9}}, "undoped_carriers_of_each_sign_per_cm3": {"300 K": 3.5e+17, "600 K": 7.1e+18, "900 K": 2.3e+19}, "fermi_level_above_the_conduction_band_bottom_eV": {"300 K": [0.0, 0.1, 0.43, null], "600 K": [0.05, 0.1, 0.42, null], "900 K": [0.14, 0.16, 0.41, null]}, "conductivity_mass_in_electron_masses": {"300 K": [0.16, 0.17, 0.22, null], "600 K": [0.17, 0.18, 0.22, null], "900 K": [0.19, 0.19, 0.22, null]}, "seebeck_mass_in_electron_masses": {"300 K": [0.15, 0.16, 0.18, null], "600 K": [0.16, 0.16, 0.18, null], "900 K": [0.17, 0.17, 0.18, null]}, "highest_power_factor_over_relaxation_time_1e10_W_per_m_K2_s": {"300 K": 1.6, "600 K": 4.0, "900 K": 6.8}, "doping_at_that_power_factor_per_cm3": {"300 K": 5e+18, "600 K": 3e+19, "900 K": 8e+19}, "seebeck_coefficient_at_that_power_factor_microvolt_per_K": {"300 K": -129, "600 K": -97, "900 K": -81}, "with_a_coefficient_of_at_least_100_microvolt_per_K": {"highest_power_factor_over_relaxation_time_1e10_W_per_m_K2_s": {"600 K": 4.0}, "doping_at_that_power_factor_per_cm3": {"600 K": 3e+19}, "seebeck_coefficient_at_that_power_factor_microvolt_per_K": {"600 K": -100}}, "gap_of_these_bands_eV": 0.2}, "structure": {"cell": {"a": 7.285, "c": 4.677}, "sites": [["Cd", "8c", 0.0985, 0.2977, 0], ["Zn", "2a", 0, 0, 0.4823], ["O", "2a", 0, 0, 0.0239], ["O", "8c", 0.0885, 0.2823, 0.5037]], "relaxed_in": "r²SCAN", "starting_structure": "a calculated one from the Alexandria database"}, "ground_state": {"method": "r²SCAN", "program": "dft", "energy_above_hull_meV_per_atom": 51, "magnetic_order": "none"}, "notes_on_the_results": {"notes": ["The undoped crystal's own electrons and holes change the coefficient by 10 μV/K or more up to 10¹⁸ per cm³ at 300 K, up to 10¹⁹ at 600 K and up to 10¹⁹ at 900 K, and the second set's often at heavier doping and lower temperature too. Those values hang on the gap, and on giving electrons and holes the same relaxation time. r²SCAN usually makes a gap too narrow. HSE06 gives these bands a gap of 1.05 eV.", "The bands have a gap of 0.20 eV, against a gap of 0.21 eV without spin–orbit coupling.", "Within 0.3 eV of their bottom, the conduction bands have minima at Γ (one valley).", "A null Seebeck coefficient at one doping is where the Fermi level would lie over 0.5 eV beyond the gap, which wasn't calculated.", "The highest power factor is sought among the dopings of 10¹⁷ to 10²¹ per cm³ that give the coefficient the carriers' own sign, and leave the Fermi level within 0.5 eV of the gap. At 600 and 900 K its coefficient is under 100 μV/K in size, so the carriers' own conduction of heat would leave a poor thermoelectric."]}, "run_times": {"this_property": ["r²SCAN+SOC single point with band energies, 4 runs (10 atoms, 160 k-points): from 12 s (bands at 15 k-points) to 44 s (bands at 266 k-points) on 16 vCPUs (AMD EPYC), summing to 1.8 min.", "BoltzTraP2, band interpolation and Boltzmann transport (10 atoms, 16 bands, 539 irreducible k-points): 30 s on 4 vCPUs (AMD EPYC).", "BoltzTraP2, band interpolation and search for valleys (10 atoms, 16 bands, 539 irreducible k-points): 20 s on 4 vCPUs (AMD EPYC).", "Together these used 32 vCPU-minutes."]}}